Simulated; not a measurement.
{"formula": "LiSrP", "space_group": "P6_3/mmc", "property": "band gap", "method": {"name": "HSE06, without phonons or spin–orbit coupling, but for the values that name the coupling", "program": "dft", "known_error": "In our tests on 150 semiconductors to which it gave 1 to 4 eV, HSE06 missed the measured gap by 0.3 eV on average, and was up to about 1 eV too narrow in ionic ones."}, "values": {"band_gap_eV": 2.08, "gap_type": "indirect", "valence_top_at": "Γ", "conduction_bottom_at": "M", "least_direct_gap_eV": 2.17, "least_direct_gap_at": "Γ", "band_gap_with_spin_orbit_eV": 2.07}, "structure": {"cell": {"a": 4.373, "c": 8.047}, "sites": [["Li", "2c", "1/3", "2/3", 0.25], ["Sr", "2a", 0, 0, 0], ["P", "2d", "1/3", "2/3", 0.75]], "relaxed_in": "r²SCAN", "starting_structure": "a calculated one from the Materials Project"}, "ground_state": {"method": "r²SCAN", "program": "dft", "energy_above_hull_meV_per_atom": 0, "band_gap_eV": 1.74, "magnetic_order": "none"}, "notes_on_the_results": {"notes": ["The gap with spin–orbit coupling is HSE06's, less the 0.01 eV that the coupling takes from the gap in r²SCAN on this structure."]}, "run_times": {"this_property": ["HSE06 single point with band energies (6 atoms, 81 k-points, bands at 2 k-points): 7 s on 16 vCPUs (AMD EPYC).", "r²SCAN+SOC single point with band energies (6 atoms, 81 k-points, with a search for the band edges over many further k-points): 8 s on 16 vCPUs (AMD EPYC).", "Together these used 4.0 vCPU-minutes.", "Of these, the runs added for a study of the band edges with spin–orbit coupling (methods run: r²SCAN+SOC) used 2.1 vCPU-minutes.", "A calculation may also rest on runs that weren't added for it."]}}